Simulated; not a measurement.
{"formula": "C5H7N3S", "space_group": "P2_1/c", "property": "effective masses", "method": {"name": "r²SCAN+rVV10 without spin–orbit coupling or phonons, as the bare bands' conductivity masses, averaged over each edge's carriers at 300 K", "program": "The DFT code and BoltzTraP2 26.3.1"}, "notes": ["A carrier's mass is the harmonic mean over directions.", "The distance to the next band is the least at one k-point, among the states within 0.1 eV of the edge.", "Coordinates of k are in the reciprocal axes of the conventional cell.", "The remaining notes are on the crystal's structure and ground state.", "In a crystal of molecules, the gap in r²SCAN+rVV10 was typically 35 to 45% narrower than by G₀W₀ in our tests."], "structure": {"cell": {"a": 6.804, "b": 12.567, "c": 9.223, "beta": 128.21}, "sites": [["C", "4e", 0.0747, 0.2296, 0.2815], ["C", "4e", 0.25, 0.132, 0.9862], ["C", "4e", 0.3347, 0.5193, 0.1808], ["C", "4e", 0.3437, 0.6347, 0.138], ["C", "4e", 0.4069, 0.529, 0.6864], ["H", "4e", 0.1025, 0.5149, 0.4047], ["H", "4e", 0.1572, 0.6699, 0.0506], ["H", "4e", 0.2331, 0.0263, 0.5522], ["H", "4e", 0.2318, 0.5127, 0.2355], ["H", "4e", 0.318, 0.5362, 0.7525], ["H", "4e", 0.4206, 0.6089, 0.6469], ["H", "4e", 0.4291, 0.6443, 0.0704], ["N", "4e", 0.0553, 0.141, 0.2342], ["N", "4e", 0.0762, 0.1704, 0.8171], ["N", "4e", 0.2417, 0.0298, 0.0149], ["S", "4e", 0.4827, 0.2166, 0.155]], "relaxed_in": "r²SCAN+rVV10", "starting_structure": "a measured one from the Crystallography Open Database"}, "values": {"electron_mass_mₑ": 3.3, "electron_masses_by_direction_mₑ": {"along b": 2.8, "at 2° from the normal to the bc plane": 3.1, "at 2° from c": 4.2}, "electron_density_of_states_mass_mₑ": 4.4, "effective_density_of_conduction_states_at_300_K_per_cm3": 2.3e+20, "conduction_bottom_at": "near k = (0.04, 0, −0.22)", "distance_to_the_next_conduction_band_eV": 0.0, "hole_mass_mₑ": 9.7, "hole_masses_by_direction_mₑ": {"at 5° from a": 4.7, "along b": 17, "at 5° from the normal to the ab plane": 30}, "hole_density_of_states_mass_mₑ": 12, "effective_density_of_valence_states_at_300_K_per_cm3": 9.9e+20, "valence_top_at": "near k = (0.04, 0, −0.22)", "distance_to_the_next_valence_band_eV": 0.0}, "ground_state": {"method": "r²SCAN+rVV10", "program": "dft", "energy_above_hull_meV_per_atom": 197, "magnetic_order": "none"}, "notes_on_the_results": {"on_the_method": {"known_error": "We have no test on crystals of molecules or on bands as narrow as its electrons' and holes', whose masses depend strongly on the functional, and whose real carriers often hop as small polarons."}}, "run_times": {"this_property": ["r²SCAN+rVV10 single point with band energies, 6 runs (64 atoms, 16 k-points): from 10 s (bands at 2 k-points) to 95 s (bands at 320 k-points) on 16 vCPUs (Intel Xeon), summing to 5.3 min.", "BoltzTraP2, band interpolation and Boltzmann transport (64 atoms, 10 bands, 470 irreducible k-points): 4 s on 4 vCPUs (AMD EPYC).", "Together these used 85 vCPU-minutes."]}}